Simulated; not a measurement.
{"formula": "Mo2Ru5AlB2", "space_group": "P4/mbm", "property": "Bader charges", "method": {"name": "r²SCAN, with Bader's analysis of the density", "program": "our DFT code", "known_error": "In our tests on over 100 crystals, our DFT code's and VASP's mean charges of an element differed by 0.01 e in the median, and by about 0.3 e at most, in perchlorates, where our DFT code's match a calculation with all the electrons."}, "notes": ["Sites are numbered by element in the order of the structure's list, and are given only where an element's atoms differ by 0.05 e or more.", "A Bader charge is not an oxidation state: in a salt it's usually smaller, and in an alloy it also counts how the atoms share the space.", "Our own script averages the atoms' charges, and gives any maximum of the density on a bond between two like atoms of a non-metal or metalloid to those atoms.", "Electrons between the atoms, as in an electride, count as an atom's unless the density has a maximum there."], "values": {"mean_charges_e": {"Mo": 0.91, "Ru": -0.72, "Al": 2.07, "B": -0.15}, "charges_of_unlike_sites_e": {"Ru1": -0.29, "Ru2": -0.82}, "mean_basin_volumes_Å3": {"Mo": 13.3, "Ru": 15.8, "Al": 4.8, "B": 6.6}}, "structure": {"cell": {"a": 9.239, "c": 2.891}, "sites": [["Mo", "4g", 0.1786, 0.6786, 0], ["Ru", "2c", 0, 0.5, 0.5], ["Ru", "8j", 0.0675, 0.2156, 0.5], ["Al", "2a", 0, 0, 0], ["B", "4g", 0.375, 0.875, 0]], "relaxed_in": "r²SCAN", "starting_structure": "a calculated one from the Alexandria database"}, "ground_state": {"method": "r²SCAN", "program": "our DFT code", "energy_above_hull_meV_per_atom": 0, "magnetic_order": "none"}, "run_times": {"this_property": ["Our DFT code, r²SCAN single point with Bader charges (20 atoms, 352 k-points): 37 s on 16 vCPUs (Intel Xeon)."]}}